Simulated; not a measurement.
{"film": "amorphous In–Zn oxide (In:Zn = 1:1)", "defect": "one added H", "method": "Plane-wave PAW DFT in VASP 6.6.1, with the potentials In_d, Ga_d_GW, Zn, O and H, at 450 eV, in a periodic amorphous cell of about 72 metal atoms, made self-consistent at the one k-point (¼, ¼, ¼). Each run begins with a rough one in PBEsol, which in a charged cell gives a BRMIX warning, as it starts from neutral atoms. Every run is a single point at a structure that r²SCAN relaxed in our DFT code, in a cell that a learned potential had quenched. A defect's structure is a minimum from a search about one site. It needn't be the lowest there, nor its charge the stable one. The cell has one defect for about 100 O, and a uniform background cancels any charge. Its O are matched to the perfect film's by the least movement, which also names any vacant site, and a distance from the defect is from the nearest of that site and its H. r²SCAN and LAK are meta-GGAs, and HSE06 is a screened hybrid. A shift is a core electron's binding energy, as XPS sees it, less its element's mean in the perfect cell. An initial-state shift has no hole, and is that of the depth of r²SCAN's 1s level, for the metals too. A shift with the hole comes from the cost in total energy of taking an electron from one atom's O 1s, In 3d, Ga 2p or Zn 2p shell and out of the cell, while the valence electrons relax, without spin, and the atoms and the other core electrons are held. That cost less the 1s level's depth is set against its mean over eight O, or two atoms of that metal, drawn at random from the perfect cell, and the difference is added to the initial-state shift. A defect's cell is aligned with the perfect one on the levels of the half of the atoms that lie furthest from the defect. The atoms described are any hydroxyl's O, the nearest metal to any H on metal and, where electrons are trapped, the nearby metal or pair of metals whose spheres gain most s electrons in r²SCAN. Beside an H, those must also match the metals that hold the electrons in our DFT code. If that leaves no O or no metal, the most changed one is added, which is that within 4 Å whose 1s level the defect moves most, up or down. In, Ga and Zn count as bonded to O within 2.65, 2.35 and 2.5 Å, and to H within 2.45, 2.2 and 2.25, and H to O within 1.3.", "film's_making": "The film is modelled by 7 cubic, periodic and stoichiometric cells of 162 atoms, with no surface and no hydrogen of their own. A learned potential cooled each from a melt, at 10 K/ps from 1,900 to 700 K, at no pressure. 5 more of this film's cells were dropped for beginning to crystallise. r²SCAN relaxed the cells to zero pressure, though a cube keeps a shear stress of about 1 GPa, and aged them: it put a vacancy (neutral, and +2) or a proton at each O, or a hydride beside each metal atom, relaxed, undid that and relaxed again, and kept any form that was over 0.04 eV lower with no O–O or metal–metal bond. A wider search can still find lower ones. A sputtered or ALD film isn't made so, and its structure may differ.", "known_errors": "An initial-state shift can have the wrong sign beside a defect: in our first 450 or so defects, r²SCAN's hole added 0.4 to 1.0 eV at a hydroxyl, and took 0.3 to 1.0 eV from a metal with trapped electrons, 0.2 ± 0.1 from a hydride's metal and 0.1 ± 0.2 from an O beside a vacancy. Beside a charged defect that was alone, with no free carriers, the shifts would be roughly 0.2 eV higher for each positive charge and lower for each negative one, which can be 100% of them, and that isn't added. The few drawn atoms leave the zero of the shifts with a hole unsure by about 0.04 eV, or 8% of a shift of 0.5 eV. In five defects' cells, a cutoff of 600 eV or four k-points moved r²SCAN's shifts by at most 0.01 eV, or 2% of their mean size. Between gases, such shifts were within about 5% of those of PySCF with all electrons, though each metal had only two or three gases. No larger cell was tried, and no second code has repeated a film.", "lab_check": "Against hydroxyls' measured O 1s shifts in eight crystalline hydroxides and oxyhydroxides, r²SCAN's were 14% (0.16 eV) off on average, mostly too small, which passes our bar of 25%. LAK's and HSE06's were 12% off. In amorphous InGaZnO₄, ZnGa₂O₄ and ZnAl₂O₄, seven separations of O 1s from a metal's line, less the same in that metal's own oxide, were 92% (0.23 eV) off in r²SCAN, which misses that bar, though the sources themselves scatter by 0.1 to 0.3 eV. The shifts of metal–metal bonds in GaSe and InSe had the right sign and were 33% too small, but are too few for a test. No shift at a vacancy or a hydride was checked.", "series": "XPS shifts: added H atoms in amorphous In–Zn oxide (In:Zn = 1:1)", "cell": {"name": "cell 6, site 132", "atoms_with_no_defect": "In36 Zn36 O90", "side_Å": 12.78, "film's_density_g/cm³": 6.32}, "charge": "−1", "hydrogen_is": "a hydroxyl", "atoms_within_4_Å_of_the_defect_or_described_below,_by_their_numbers_in_this_cell,_xyz_in_Å": "H 162: 0.00 0.00 0.00; O 150: -0.57 0.47 -0.65; O 138: 1.33 -0.55 1.11; Zn 38: -1.31 2.10 0.04; Zn 46: -1.31 -0.35 -2.24; Zn 37: 2.60 -0.40 -0.35; O 127: 1.73 2.15 0.46; O 132: -1.59 1.29 1.98; In 8: 1.29 1.20 2.34; Zn 55: -1.87 -2.58 -0.03; O 99: -0.04 -3.20 0.06; In 27: 0.97 -2.42 1.91; In 33: 1.33 2.42 -1.83; O 146: 2.57 0.63 -2.02; O 75: 0.27 -1.39 -3.04; Zn 70: 0.73 -2.87 -1.75; O 141: -2.66 -1.64 1.50; In 31: -1.66 -0.49 3.11; O 97: 2.57 -2.22 -1.21; O 112: -2.31 -2.00 -1.96; Zn 50: 2.17 -0.96 -2.97; O 155: -2.46 1.20 -2.77; Zn 51: -1.21 2.73 -2.78", "about_this_form": ["In r²SCAN this form's highest filled level lies over the conduction edge or within 0.3 eV of it, so in a larger cell the band may take its electrons.", "Its H is bonded as at charge +1, and metals nearby trap the two further electrons. Except in Ga-rich films with no In, such forms nearly always lie over their site's form at +1 in HSE06, even with the Fermi level at the conduction edge."], "atoms": [{"line": "O 1s of atom 150", "is": "a hydroxyl's O", "neighbours_(and_how_many_O_each_metal_has)": "Zn at 1.93 Å (4 O), Zn at 1.94 Å (4 O); H at 0.980 Å", "from_the_defect_Å": 0.98, "in_the_perfect_film": "Zn at 1.93 Å (4 O), Zn at 2.00 Å (4 O), Zn at 2.06 Å (4 O), In at 2.15 Å (6 O)", "moved_from_there_Å": 1.51, "initial-state_shift_in_r²SCAN_eV": 0.23, "of_which_the_change_from_the_perfect_film_eV": -0.27, "shift_with_the_hole_eV": {"r²SCAN": 0.92, "LAK": 1.03, "HSE06": 0.85}}, {"line": "In 3d of atom 33", "is": "a metal with a share of the trapped electrons", "neighbours": "O at 2.18, 2.21, 2.24 and 2.34 Å; nearest metal Zn at 2.72 Å", "from_the_defect_Å": 3.32, "in_the_perfect_film": "O at 2.14, 2.15, 2.15, 2.16, 2.24 and 2.29 Å; nearest metal Zn at 3.04 Å", "moved_from_there_Å": 0.34, "s_electrons_gained_in_r²SCAN": 0.13, "initial-state_shift_in_r²SCAN_eV": 0.17, "of_which_the_change_from_the_perfect_film_eV": 0.34, "shift_with_the_hole_eV": {"r²SCAN": -0.51, "LAK": -0.53, "HSE06": -0.62}}, {"line": "Zn 2p of atom 51", "is": "a metal with a share of the trapped electrons", "neighbours": "O at 1.98, 2.02 and 2.10 Å; nearest metal In at 2.72 Å", "from_the_defect_Å": 4.08, "in_the_perfect_film": "O at 1.96, 1.97, 2.00 and 2.00 Å; nearest metal Zn at 2.91 Å", "moved_from_there_Å": 0.26, "s_electrons_gained_in_r²SCAN": 0.07, "initial-state_shift_in_r²SCAN_eV": 0.68, "of_which_the_change_from_the_perfect_film_eV": 0.43, "shift_with_the_hole_eV": {"r²SCAN": -0.19, "LAK": -0.3, "HSE06": -0.31}}], "other_atoms_within_4_Å": {"columns": "the atom (and its neighbours), its distance from the defect in Å, its initial-state shift in r²SCAN, and the change in that from the perfect film, in eV", "rows": ["O 138 (In2Zn) 1.82 0.14 0.06", "Zn 38 (4 O) 2.48 0.29 0.06", "Zn 46 (4 O) 2.62 -0.05 -0.49", "Zn 37 (4 O) 2.66 0.04 0.06", "O 127 (In3Zn) 2.80 -0.20 -0.06", "O 132 (InZn3) 2.84 -0.02 -0.28", "In 8 (5 O) 2.93 -0.11 0.02", "Zn 55 (4 O) 3.18 0.13 0.05", "O 99 (In2Zn2) 3.20 0.36 -0.05", "In 27 (5 O) 3.23 0.00 0.02", "O 146 (InZn3) 3.33 0.23 -0.05", "O 75 (Zn4) 3.35 0.28 -0.12", "Zn 70 (4 O) 3.44 0.16 -0.01", "O 141 (In2Zn2) 3.47 -0.18 0.02", "In 31 (6 O) 3.55 0.00 -0.08", "O 97 (InZn3) 3.61 0.14 0.01", "O 112 (InZn3) 3.63 -0.05 -0.12", "Zn 50 (4 O) 3.80 0.36 0.01", "O 155 (In2Zn2) 3.89 0.15 0.09"]}, "initial-state_shifts_in_r²SCAN_of_the_cell's_89_O_other_than_a_hydroxyl's": {"mean_change_from_the_perfect_film_of_the_10_within_4_Å_eV": -0.05, "greatest_eV": {"here": 0.49, "at_the_same_sites_in_the_perfect_film": 0.48}, "number_over_+0.8_eV": {"here": 0, "at_the_same_sites_in_the_perfect_film": 0}}, "rough_addition_to_the_shifts_beside_the_defect_if_it_were_alone,_with_no_background_or_free_carriers,_as_a_point_charge_in_the_film's_calculated_static_permittivity_eV": -0.18, "mean_seconds_for_one_hole_on_16_vCPUs,_with_the_last_two_starting_from_r²SCAN's_orbitals": {"the start in PBEsol": 191, "r²SCAN": 390, "LAK": 390, "HSE06": 1836}, "run_times": ["r²SCAN ground state, with core levels and field gradients, in VASP, 2 runs (162 to 163 atoms): 517 to 669 s each on 16 vCPUs (Intel Xeon).", "single points with a core hole in r²SCAN, then LAK, then HSE06, in VASP, 3 runs (163 atoms): 2,041 to 3,361 s each on 16 vCPUs (AMD EPYC, Intel Xeon).", "LAK ground state, with core levels and field gradients, in VASP (163 atoms): 539 s on 16 vCPUs (Intel Xeon).", "HSE06 ground state, with core levels and field gradients, in VASP (163 atoms): 2,678 s on 16 vCPUs (AMD EPYC)."]}